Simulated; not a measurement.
{"formula": "HfI2Cl2", "space_group": "P2/c", "property": "effective masses", "method": {"name": "r²SCAN+rVV10 without spin–orbit coupling or phonons, as the bare bands' conductivity masses, averaged over each edge's carriers at 300 K", "program": "The DFT code and BoltzTraP2 26.3.1"}, "notes": ["A carrier's mass is the harmonic mean over directions.", "The distance to the next band is the least at one k-point, among the states within 0.1 eV of the edge.", "Spin–orbit coupling on its heavy atoms can change the masses markedly.", "Coordinates of k are in the reciprocal axes of the conventional cell.", "The remaining notes are on the crystal's structure and ground state.", "The gap of a halide in r²SCAN+rVV10 is typically 25 to 35% too narrow, by our tests.", "With spin–orbit coupling a gap in r²SCAN+rVV10 is usually too narrow, so it needn't be nearer the real one than the gap without."], "caution": "Some of these results are doubtful; see the notes after them.", "structure": {"cell": {"a": 6.397, "b": 8.809, "c": 6.176, "beta": 98.53}, "sites": [["Hf", "2e", 0, 0.1385, 0.25], ["I", "4g", 0.2685, 0.3403, 0.4663], ["Cl", "4g", 0.218, 0.0859, 0.9594]], "relaxed_in": "r²SCAN+rVV10", "starting_structure": "a calculated one, made by putting other elements into a structure from the Materials Project or the Crystallography Open Database and relaxing it with the learned potential PET-OMat"}, "values": {"electron_mass_mₑ": 3.1, "electron_masses_by_direction_mₑ": {"at 16° from [101]": 2.2, "along b": 3.8, "at 14° from [10−1]": 4.2}, "electron_density_of_states_mass_mₑ": 4.2, "effective_density_of_conduction_states_at_300_K_per_cm3": 2.1e+20, "conduction_bottom_at": "zone-boundary point k = (0, 0.5, 0)", "distance_to_the_next_conduction_band_eV": 0.0, "hole_mass_mₑ": 2.0, "hole_masses_by_direction_mₑ": {"at 2° from [101]": 0.73, "along [10−1]": 12, "along b": 20}, "hole_density_of_states_mass_mₑ": 8.3, "effective_density_of_valence_states_at_300_K_per_cm3": 6e+20, "valence_top_at": "near k = (0.43, 0.3, −0.45)", "distance_to_the_next_valence_band_eV": 0.0}, "ground_state": {"method": "r²SCAN+rVV10", "program": "dft", "energy_above_hull_meV_per_atom": 6, "magnetic_order": "none"}, "notes_on_the_results": {"notes": ["HSE06 puts the conduction bottom at Γ, so the electrons' masses may differ from these."], "on_the_method": {"known_error": "We have no test on bands as narrow as its electrons', whose masses depend strongly on the functional, and whose real carriers often hop as small polarons, while in our tests the holes' masses of nine semiconductors were 13% off HSE06's."}}, "run_times": {"this_property": ["r²SCAN+rVV10 single point with band energies, 6 runs (10 atoms, 36 k-points): from 11 s (bands at 52 k-points) to 33 s (bands at 320 k-points) on 16 vCPUs (Intel Xeon), summing to 2.0 min.", "r²SCAN+rVV10 single point with band energies (10 atoms, 36 k-points, bands at 1 k-point): 11 s on 4 vCPUs (Intel Xeon).", "BoltzTraP2, band interpolation and Boltzmann transport (10 atoms, 11 bands, 625 irreducible k-points): 25 s on 4 vCPUs (Intel Xeon).", "Together these used 35 vCPU-minutes."]}}